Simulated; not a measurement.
{"formula": "LiTlSn2Br6", "space_group": "R3", "property": "effective masses", "method": {"name": "r²SCAN+rVV10 without spin–orbit coupling or phonons, as the bare bands' conductivity masses, averaged over each edge's carriers at 300 K", "program": "The DFT code and BoltzTraP2 26.3.1", "known_error": "Without spin–orbit coupling, masses in compounds of Tl, Pb, Bi, Po or At can be far off, and in our tests on two lead chalcogenides were about four times the measured ones or more."}, "notes": ["A carrier's mass is the harmonic mean over directions.", "The distance to the next band is the least at one k-point, among the states within 0.1 eV of the edge.", "Spin–orbit coupling on its heavy atoms can change the masses markedly.", "Coordinates of k are in the reciprocal axes of the conventional cell.", "The remaining notes are on the crystal's structure and ground state.", "Without spin–orbit coupling, the gap in r²SCAN+rVV10 of a halide of Tl or Pb is typically about 10% too narrow.", "With spin–orbit coupling a gap in r²SCAN+rVV10 is usually too narrow, so it needn't be nearer the real one than the gap without."], "caution": "Some of these results are doubtful; see the notes after them.", "structure": {"cell": {"a": 7.321, "c": 21.119}, "sites": [["Li", "3a", 0, 0, 0], ["Tl", "3a", 0, 0, 0.4858], ["Sn", "3a", 0, 0, 0.189], ["Sn", "3a", 0, 0, 0.6717], ["Br", "9b", 0.0253, 0.3228, 0.9229], ["Br", "9b", 0.0533, 0.71, 0.7437]], "relaxed_in": "r²SCAN+rVV10", "starting_structure": "a calculated one from the Alexandria database"}, "values": {"electron_mass_mₑ": 0.73, "electron_masses_by_direction_mₑ": {"in the ab plane": 0.71, "along c": 0.79}, "electron_density_of_states_mass_mₑ": 0.77, "effective_density_of_conduction_states_at_300_K_per_cm3": 1.7e+19, "conduction_bottom_at": "Γ", "distance_to_the_next_conduction_band_eV": 0.03, "hole_mass_mₑ": 0.44, "hole_masses_by_direction_mₑ": {"in the ab plane": 0.45, "along c": 0.43}, "hole_density_of_states_mass_mₑ": 0.42, "effective_density_of_valence_states_at_300_K_per_cm3": 6.8e+18, "valence_top_at": "Γ", "distance_to_the_next_valence_band_eV": 1.32}, "ground_state": {"method": "r²SCAN+rVV10", "program": "dft", "energy_above_hull_meV_per_atom": 72, "magnetic_order": "none"}, "notes_on_the_results": {"notes": ["With spin–orbit coupling the conduction bottom is at a point near k = (0, 0, 0.38), so the electrons' masses may differ from these."]}, "run_times": {"this_property": ["r²SCAN+rVV10 single point with band energies (10 atoms, 32 k-points, bands at 35 k-points): 18 s on 4 vCPUs (Intel Xeon).", "r²SCAN+rVV10 single point with band energies, 5 runs (10 atoms, 32 k-points): from 13 s (bands at 47 k-points) to 39 s (bands at 320 k-points) on 16 vCPUs, summing to 1.9 min.", "BoltzTraP2, band interpolation and Boltzmann transport (10 atoms, 4 bands, 566 irreducible k-points): 21 s on 4 vCPUs (AMD EPYC).", "Together these used 33 vCPU-minutes."]}}